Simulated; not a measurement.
{"film": "amorphous Al₂SiO₅", "gas": "HCl", "bond": "Al–O", "reaction": "Al–O + HCl → Al–Cl + H–O", "method": "Plane-wave PAW DFT in VASP 6.6.1, at Γ, in fixed periodic cells with one molecule and no spin. The learned potential PET-MAD, with D3(BJ), proposed paths from each bond's roomiest sides, chose the bonds that DFT repeats, and chose the optimiser's steps. r²SCAN+rVV10 converged every minimum and saddle on its own forces at 400 eV, and relaxed down both sides of each saddle. Vibrations, and the energies that an outcome or a doubt quotes, are also at those settings. The other energies are single points at those structures, at 600 eV and with harder PAW datasets for most non-metals, in r²SCAN+rVV10, r²SCAN, rev-vdW-DF2 and PBE0-D3(BJ), of which the last three may prefer other structures. The top and the products were also tried as a triplet and with opposed spins, in r²SCAN+rVV10.", "cells": "The film is modelled by 6 periodic cells, with no surface, which were chosen from 8 for a low energy, a wide gap and few dangling bonds. First the learned potential PET-MAD-S 1.6 quenched them from the melt at a median of about 70 K/ps, with springs to keep hot anions from pairing. r²SCAN, in an earlier build of our DFT code, then aged each by keeping whichever of over 100 local disturbances lowered it, and r²SCAN+rVV10 relaxed it to zero stress. This record uses 3 of them, with their atoms relaxed again in VASP.", "atoms_in_a_cell": {"Al": 28, "O": 70, "Si": 14}, "check_against_measurements": "These reactions missed our check against the literature, which is thin, and covers only H₂O and H₂ at Si–O, Ge–O, Si–Si and Si–N. With zero-point energies, r²SCAN+rVV10's lowest energies of reaction were 0.5 to 1.6 eV under four measured enthalpies, in silica, a sodium silicate and amorphous silicon, with one sign right. That mean error of 1.1 eV, or 530% of their size, misses both our first mark of 35% and the looser 0.3 eV that replaced it. Looking afterwards, we found each measured value between our lowest and typical ones, so these quickly made cells' most strained bonds are probably weaker than those that such measurements see. Only two of three measured orders were right, as H₂ came out harder to free from silicon than from its nitride. Two barriers met their mark of 25% on average, which says little: H₂'s release from silicon was 36% too high, and SiO₂'s typical barrier for H₂O matched a value that a model only extrapolates from the growth of cracks.", "known_errors": "In 14 such reactions of small molecules, all four functionals put the top too low against CCSD(T), by 0.16 to 0.23 eV on average (12 to 18%). So their agreement doesn't bound the error, and a rate may be 10³ to 10⁴ times too high at 25 °C, though tunnelling would raise the true one. Their energies of reaction were 0.03 to 0.05 eV off (4 to 8%). At 26 bonds in films, none of them a sulphide or selenide, our second DFT code agreed in r²SCAN+rVV10 to about 0.01 eV (1 to 2%). So did a 2×2×2 mesh, but for In₂O₃ and silicon's Si–Si, where it was 0.05 to 0.08 eV higher (3 to 13%). The search can miss the molecule's lowest pose near a bond, which leaves a barrier too low. The rest is by the learned potential. In a cell twice as wide, tops moved by 0.05 eV on average (3%) and products by 0.08 eV (13%), mostly down. The choice of random bonds leaves a typical value unsure by about 0.2 eV (11% of a top, and 27% of an energy of reaction), and a lowest value depends on these cells' few most strained bonds. The search is less sure in a film with a metal. In three of six such cases, twice the effort found a top or products 0.3 to 0.4 eV lower (about half the lowest values' mean size). It moved medians by up to 0.4 eV (45% of their mean size) for H₂O, and by up to 1.9 eV (160%) for HBr in Al₂O₃, so a large molecule's typical values in a dense film mean little.", "definitions": "The molecule H–Y splits across one of the film's bonds M–X, to give M–Y and X–H. Here M is Al, X is O, and Y is the molecule's Cl. At a metal, Y usually ends among several cations, of which M is only one and needn't be the nearest, so a film's different bonds can give much the same products. Energies over the free gas include the strain of making room in a cell of fixed volume, which a surface would spare, and which can outweigh the bonds' own energies in a dense film or for a large molecule. The molecule reacts alone, inside the film. A second molecule, a surface, a charge or a radical can lower the barrier greatly. Other reactions, as where H goes to an atom that isn't bonded to M, weren't searched, and may be easier or end lower. These products too may lie lower once they have moved further apart. The top is the path's highest saddle, and the barrier counts from the lowest minimum found before it, which is usually the intact molecule near the bond or bound to M. Its way through the film to that minimum isn't included, and may be the slower step. The potential also proposed other forms of the molecule and of the products near the path's two ends, and the ways between those and the path weren't followed. The energy of reaction is that of the products' lowest form found. Where the film relaxed lower once the gas was taken away, energies count from that. Rates are for one bond, by harmonic transition-state theory, with no tunnelling or back reaction. Only the molecule, M, X and X's own H vibrate, none more softly than 60 cm⁻¹. A prefactor goes with the barrier as given, and so holds the zero-point term. The rate at 1 bar is the rate once there times the chance that a molecule is there, in equilibrium with an ideal gas, and free energies have each gas at 1 bar. The film needn't last at these temperatures.", "search": "The cells have 378 such bonds. The potential searched 24 at random, and 24 more whose tops or products were their cell's lowest in a quicker look at the rest. At the random ones it found a saddle at 6, products that didn't last at 6, the molecule splitting at another bond first at 4, the molecule falling apart once it was put there at 4 and no path at 4. Those counts aren't DFT's.", "summary_eV": {"the lowest top over the free gas": {"r²SCAN+rVV10": -0.3, "r²SCAN": 0.02, "rev-vdW-DF2": -0.2, "PBE0-D3(BJ)": -0.27, "note": "Of the 5 bonds studied, the molecule falls apart from a start with the bond already open at 1 and falls apart with no barrier once it's put there at 1. The lowest start from which it falls apart lies about 0.1 eV over the free gas, in r²SCAN+rVV10. By the potential, the molecule splits at another bond first at 4 of 24 random bonds, so it may have easier ways to react."}, "the barrier at the bond with the lowest top": {"r²SCAN+rVV10": 0.35, "r²SCAN": 0.35, "rev-vdW-DF2": 0.37, "PBE0-D3(BJ)": 0.34, "note": "Of the 5 bonds studied, the molecule falls apart from a start with the bond already open at 1 and falls apart with no barrier once it's put there at 1. By the potential, the molecule splits at another bond first at 4 of 24 random bonds, so it may have easier ways to react."}, "the lowest energy of reaction": {"r²SCAN+rVV10": -1.19, "r²SCAN": -0.85, "rev-vdW-DF2": -0.94, "PBE0-D3(BJ)": -1.2, "note": "M and X stay bonded."}, "a typical top over the free gas": {"r²SCAN+rVV10": 3.03, "r²SCAN": 3.39, "rev-vdW-DF2": 2.96, "PBE0-D3(BJ)": 3.02, "note": "It's over 2 bonds. The potential found a path of this reaction's own at only 10 of 24 random bonds. Of the 3 typical bonds studied, the molecule falls apart from a start with the bond already open at 1. M and X stay bonded at 1 of them. A doubt at one of them: The path's own end is only 0.12 eV under its top, so the way on to the products' lowest form may pass higher."}, "a typical barrier": {"note": "None is given at a metal, where it would mostly measure dragging a bound molecule from another cation to a crowded bond."}, "a typical energy of reaction": {"r²SCAN+rVV10": 1.5, "r²SCAN": 1.86, "rev-vdW-DF2": 1.55, "PBE0-D3(BJ)": 1.45, "note": "It's over 3 bonds. The potential found a path of this reaction's own at only 10 of 24 random bonds. M and X stay bonded at 1 of them."}}, "methods_agree_on": {"the sign of the lowest energy of reaction": true, "the sign of a typical energy of reaction": true, "the order of the bonds' tops": true, "the order of their energies of reaction": true}, "bonds": [{"cell": 1, "atoms_M_and_X": [25, 62], "chosen_for": "being typical", "outcome": "With the bond already open, the molecule falls apart. It was let go from a structure that the potential had relaxed with the molecule held together, which is no minimum, and which r²SCAN+rVV10 at 400 eV puts about 2.8 eV over the free gas. ", "over_the_free_gas_and_the_bare_film_eV": {"products": {"r²SCAN+rVV10": 0.88, "r²SCAN": 1.24, "rev-vdW-DF2": 1.11, "PBE0-D3(BJ)": 0.78}}, "r²SCAN+rVV10": {"zero-point_energies_to_add_eV": {"products": 0.19}, "bare_film": {"M's_neighbours_Å": "O 1.75, O 1.79, O 1.91, O 1.98, O 2.00, O 2.08", "X's_neighbours_Å": "Al 1.69, Al 1.89, Al 1.91", "angles_at_X_from_M_degrees": [95, 164], "distances_Å": {"M–X": 1.91}, "Bader_charges": {"M": 2.53, "X": -1.64}, "gap_at_Γ_eV": {"r²SCAN+rVV10": 4.53, "PBE0-D3(BJ)": 6.51}}, "products": {"distances_Å": {"M–X": 3.31, "M–Y": 2.35, "Y–H": 2.34, "X–H": 0.97}, "Bader_charges": {"M": 2.52, "X": -1.49, "Y": -0.83, "H": 0.63}, "Y's_neighbours_Å": "Al 2.21, Al 2.35", "other_bonds_changed": {"made": {"Al–Cl(Y)": 1}}, "gap_at_Γ_eV": {"r²SCAN+rVV10": 4.74, "PBE0-D3(BJ)": 6.64}}, "atoms_about_M_in_the_products_Å": "Al(M) 0.00 0.00 0.00; O -0.61 -1.40 0.90; O 0.93 1.31 -0.94; O -1.18 0.29 -1.43; O -1.15 1.19 0.97; O 1.10 0.55 1.53; Cl(Y) 1.41 -1.67 -0.86; Si -0.17 1.30 2.29; Al -0.47 1.99 -1.79; H(H) 2.50 0.37 -1.16; Al 2.83 0.84 1.25; O(X) 3.25 0.29 -0.56; O 0.58 -0.89 -3.38; Al 2.15 2.58 -1.24; O 2.87 2.48 0.46; Al 3.54 -1.48 -0.29; O 0.65 -3.92 0.86; O 3.91 -0.83 1.36; O 2.63 2.06 -2.94; O 0.53 -3.55 -2.74; O 3.52 -3.31 -0.17; O 4.76 -1.71 -1.54; O 5.23 0.95 -2.61", "rates": {"25 °C": {"free_energy_of_reaction_eV": 1.53}, "400 °C": {"free_energy_of_reaction_eV": 2.16}, "900 °C": {"free_energy_of_reaction_eV": 2.98}}}}, {"cell": 1, "atoms_M_and_X": [27, 30], "chosen_for": "being typical", "outcome": "The path has one saddle. The products' lowest form is 1.64 eV under the path's own end. M and X stay bonded in the products.", "over_the_free_gas_and_the_bare_film_eV": {"before the top": {"r²SCAN+rVV10": 3.57, "r²SCAN": 3.94, "rev-vdW-DF2": 3.52, "PBE0-D3(BJ)": 3.52}, "top": {"r²SCAN+rVV10": 4.11, "r²SCAN": 4.48, "rev-vdW-DF2": 4.01, "PBE0-D3(BJ)": 4.09}, "products": {"r²SCAN+rVV10": 2.32, "r²SCAN": 2.72, "rev-vdW-DF2": 2.17, "PBE0-D3(BJ)": 2.35}}, "barrier_eV": {"r²SCAN+rVV10": 0.55, "r²SCAN": 0.55, "rev-vdW-DF2": 0.49, "PBE0-D3(BJ)": 0.57}, "r²SCAN+rVV10": {"zero-point_energies_to_add_eV": {"before the top": 0.12, "top": 0.05, "products": 0.16}, "top's_imaginary_wavenumber_with_the_rest_of_the_film_held_per_cm": 321, "bare_film": {"M's_neighbours_Å": "O 1.74, O 1.75, O 1.75, O 1.81", "X's_neighbours_Å": "Si 1.68, Al 1.75, Al 2.14", "angles_at_X_from_M_degrees": [116, 150], "distances_Å": {"M–X": 1.75}, "Bader_charges": {"M": 2.48, "X": -1.68}, "gap_at_Γ_eV": {"r²SCAN+rVV10": 4.53, "PBE0-D3(BJ)": 6.51}}, "before the top": {"distances_Å": {"M–X": 1.81, "M–Y": 2.32, "Y–H": 1.3, "X–H": 2.36}, "Bader_charges": {"M": 2.48, "X": -1.7, "Y": -0.39, "H": 0.32}, "Y's_neighbours_Å": "H 1.30, Al 2.32, Al 2.85", "gap_at_Γ_eV": {"r²SCAN+rVV10": 4.56, "PBE0-D3(BJ)": 6.5}}, "top": {"distances_Å": {"M–X": 1.92, "M–Y": 2.25, "Y–H": 1.38, "X–H": 1.31}, "Bader_charges": {"M": 2.48, "X": -1.63, "Y": -0.61, "H": 0.47}, "gap_at_Γ_eV": {"r²SCAN+rVV10": 4.53, "PBE0-D3(BJ)": 6.44}}, "products": {"distances_Å": {"M–X": 1.91, "M–Y": 2.29, "Y–H": 2.07, "X–H": 0.99}, "Bader_charges": {"M": 2.48, "X": -1.57, "Y": -0.82, "H": 0.67}, "Y's_neighbours_Å": "Al 2.29, Al 2.29", "other_bonds_changed": {"made": {"Al–O": 4, "Al–Cl(Y)": 1}, "parted": {"Al–O": 4, "Al–O(X)": 1}}, "gap_at_Γ_eV": {"r²SCAN+rVV10": 4.06, "PBE0-D3(BJ)": 5.98}}, "atoms_about_M_at_the_top_Å": "Al(M) 0.00 0.00 0.00; O -0.95 0.23 1.44; O 1.03 1.38 -0.46; O 1.49 -1.03 0.11; O(X) -1.16 0.49 -1.45; H(H) -1.60 -0.73 -1.26; Cl(Y) -0.98 -1.86 -0.80; Al 2.54 0.50 0.15; Al 0.16 2.14 -1.85; O 1.93 0.67 2.11; Al -2.65 -0.60 1.28; Al -2.75 1.56 -1.28; O -1.37 2.84 -1.41; Si -1.46 0.37 -3.19; O -3.50 0.47 0.02; O -2.54 -2.36 1.22; O 1.29 -2.93 -1.88; O -0.20 1.35 -3.51; O -1.24 -1.13 -3.70; Al 0.28 -2.34 -3.35; O -2.90 1.03 -2.98; Al 0.72 -4.29 -0.78; O -0.99 -4.34 -0.22; Si -2.41 -3.76 0.38; O -1.05 -3.40 -2.99; O -3.13 -3.66 -1.10", "rates": {"25 °C": {"log10_prefactor_per_s": 14.0, "log10_rate_once_there_per_s": 4.7, "log10_rate_at_1_bar_per_s": -65.4, "its_range_over_the_methods": [-71.7, -63.7], "free_energy_of_reaction_eV": 2.93}, "400 °C": {"log10_prefactor_per_s": 13.5, "log10_rate_once_there_per_s": 9.3, "log10_rate_at_1_bar_per_s": -26.4, "its_range_over_the_methods": [-29.2, -25.7], "free_energy_of_reaction_eV": 3.54}, "900 °C": {"log10_prefactor_per_s": 13.3, "log10_rate_once_there_per_s": 11.0, "log10_rate_at_1_bar_per_s": -13.1, "its_range_over_the_methods": [-14.7, -12.6], "free_energy_of_reaction_eV": 4.33}}}, "doubts": ["Some of these results are doubtful; see the notes after them."], "notes_on_the_results": {"doubts": ["The path's own end is only 0.12 eV under its top, so the way on to the products' lowest form may pass higher."]}}, {"cell": 2, "atoms_M_and_X": [22, 91], "chosen_for": "being typical", "outcome": "The path has one saddle. The molecule rests on another atom than M, and the barrier includes its move from there, where it may split more easily.", "over_the_free_gas_and_the_bare_film_eV": {"before the top": {"r²SCAN+rVV10": -0.18, "r²SCAN": 0.18, "rev-vdW-DF2": -0.09, "PBE0-D3(BJ)": -0.15}, "top": {"r²SCAN+rVV10": 1.94, "r²SCAN": 2.3, "rev-vdW-DF2": 1.9, "PBE0-D3(BJ)": 1.95}, "products": {"r²SCAN+rVV10": 1.28, "r²SCAN": 1.64, "rev-vdW-DF2": 1.36, "PBE0-D3(BJ)": 1.22}}, "barrier_eV": {"r²SCAN+rVV10": 2.11, "r²SCAN": 2.13, "rev-vdW-DF2": 1.99, "PBE0-D3(BJ)": 2.1}, "r²SCAN+rVV10": {"zero-point_energies_to_add_eV": {"before the top": 0.06, "top": 0.01, "products": 0.14}, "top's_imaginary_wavenumber_with_the_rest_of_the_film_held_per_cm": 309, "bare_film": {"M's_neighbours_Å": "O 1.74, O 1.76, O 1.78, O 1.81", "X's_neighbours_Å": "Si 1.68, Al 1.81, Al 1.85", "angles_at_X_from_M_degrees": [112, 122], "distances_Å": {"M–X": 1.81}, "Bader_charges": {"M": 2.5, "X": -1.68}, "gap_at_Γ_eV": {"r²SCAN+rVV10": 4.51, "PBE0-D3(BJ)": 6.47}}, "before the top": {"distances_Å": {"M–X": 1.81, "M–Y": 4.59, "Y–H": 1.33, "X–H": 5.4}, "Bader_charges": {"M": 2.5, "X": -1.68, "Y": -0.46, "H": 0.42}, "Y's_neighbours_Å": "H 1.33, Al 2.67", "other_bonds_changed": {"made": {"Al–Cl(Y)": 1}}, "gap_at_Γ_eV": {"r²SCAN+rVV10": 4.62, "PBE0-D3(BJ)": 6.58}}, "top": {"distances_Å": {"M–X": 2.51, "M–Y": 2.67, "Y–H": 1.43, "X–H": 1.5}, "Bader_charges": {"M": 2.5, "X": -1.58, "Y": -0.54, "H": 0.44}, "other_bonds_changed": {"made": {"Al–Cl(Y)": 1, "Al(M)–O": 1}}, "gap_at_Γ_eV": {"r²SCAN+rVV10": 4.66, "PBE0-D3(BJ)": 6.61}}, "products": {"distances_Å": {"M–X": 2.78, "M–Y": 2.34, "Y–H": 2.3, "X–H": 0.99}, "Bader_charges": {"M": 2.5, "X": -1.54, "Y": -0.81, "H": 0.66}, "Y's_neighbours_Å": "Al 2.34, Al 2.55", "other_bonds_changed": {"made": {"Al–Cl(Y)": 1, "Al(M)–O": 1}}, "gap_at_Γ_eV": {"r²SCAN+rVV10": 4.66, "PBE0-D3(BJ)": 6.53}}, "atoms_about_M_at_the_top_Å": "Al(M) 0.00 0.00 0.00; O 0.90 -0.83 1.28; O 1.35 0.54 -1.04; O -1.67 -0.02 0.67; O -0.75 -1.40 -1.18; H(H) -0.20 2.35 -0.22; O(X) 0.31 2.19 1.18; Al -1.97 -1.73 0.18; Cl(Y) -1.06 2.06 -1.32; Al 2.70 -0.93 0.80; O 2.77 0.89 1.10; Al -2.91 1.24 0.45; Al 2.13 2.51 1.54; O -2.27 2.72 1.08; Si -0.93 3.11 1.86; O 2.54 2.94 -0.25; O -3.67 1.05 -1.13; O 0.90 2.17 -3.22; O -1.28 2.62 3.35; O 0.47 4.53 -1.39; O -0.39 4.62 1.82", "rates": {"25 °C": {"log10_prefactor_per_s": 13.4, "log10_rate_once_there_per_s": -22.4, "log10_rate_at_1_bar_per_s": -27.7, "its_range_over_the_methods": [-33.9, -27.1], "free_energy_of_reaction_eV": 1.87}, "400 °C": {"log10_prefactor_per_s": 12.9, "log10_rate_once_there_per_s": -2.9, "log10_rate_at_1_bar_per_s": -9.4, "its_range_over_the_methods": [-12.2, -9.2], "free_energy_of_reaction_eV": 2.46}, "900 °C": {"log10_prefactor_per_s": 12.8, "log10_rate_once_there_per_s": 3.7, "log10_rate_at_1_bar_per_s": -3.1, "its_range_over_the_methods": [-4.7, -2.9], "free_energy_of_reaction_eV": 3.23}}}}, {"cell": 2, "atoms_M_and_X": [26, 95], "chosen_for": "a low top and low products", "outcome": "Once put beside the bond, the molecule falls apart with no barrier. It was let go from a structure that the potential had relaxed with the molecule held together, which is no minimum, and which r²SCAN+rVV10 at 400 eV puts about 0.1 eV over the free gas. M and X stay bonded in the products.", "over_the_free_gas_and_the_bare_film_eV": {"products": {"r²SCAN+rVV10": -1.19, "r²SCAN": -0.85, "rev-vdW-DF2": -0.94, "PBE0-D3(BJ)": -1.2}}, "r²SCAN+rVV10": {"zero-point_energies_to_add_eV": {"products": 0.17}, "bare_film": {"M's_neighbours_Å": "O 1.70, O 1.73, O 1.75, O 1.80", "X's_neighbours_Å": "Al 1.70, Al 1.72", "angles_at_X_from_M_degrees": [126], "distances_Å": {"M–X": 1.7}, "Bader_charges": {"M": 2.48, "X": -1.62}, "gap_at_Γ_eV": {"r²SCAN+rVV10": 4.51, "PBE0-D3(BJ)": 6.47}}, "products": {"distances_Å": {"M–X": 1.88, "M–Y": 2.36, "Y–H": 2.3, "X–H": 0.98}, "Bader_charges": {"M": 2.5, "X": -1.52, "Y": -0.83, "H": 0.67}, "Y's_neighbours_Å": "Al 2.36, Al 2.51, Al 2.52", "other_bonds_changed": {"made": {"Al–Cl(Y)": 2}, "parted": {"Al–O": 1}}, "gap_at_Γ_eV": {"r²SCAN+rVV10": 4.76, "PBE0-D3(BJ)": 6.74}}, "atoms_about_M_in_the_products_Å": "Al(M) 0.00 0.00 0.00; O -0.28 1.70 0.25; O -1.50 -0.38 -0.86; O -0.83 -0.73 1.45; O(X) 0.77 -1.48 -0.87; Cl(Y) 2.29 0.53 -0.13; H(H) 1.59 -1.28 -1.35; Al -2.17 -1.49 0.42; O 0.11 0.52 -2.97; Al 0.47 -3.18 -0.68; O -1.31 -3.07 -0.21; Al 2.41 1.87 1.99; O 1.83 3.15 0.81; Al 2.36 2.92 -0.93; O 2.98 -2.95 0.04; O 3.20 -1.92 -2.34; O 2.75 0.36 -3.43; O 1.60 -3.79 -1.95; O 4.03 1.26 1.95; Si 3.14 -3.28 -1.52; O 4.07 2.78 -0.71", "rates": {"25 °C": {"free_energy_of_reaction_eV": -0.57}, "400 °C": {"free_energy_of_reaction_eV": 0.04}, "900 °C": {"free_energy_of_reaction_eV": 0.82}}}}, {"cell": 3, "atoms_M_and_X": [4, 50], "chosen_for": "a low top", "outcome": "The path has one saddle.", "over_the_free_gas_and_the_bare_film_eV": {"before the top": {"r²SCAN+rVV10": -0.65, "r²SCAN": -0.33, "rev-vdW-DF2": -0.57, "PBE0-D3(BJ)": -0.61}, "top": {"r²SCAN+rVV10": -0.3, "r²SCAN": 0.02, "rev-vdW-DF2": -0.2, "PBE0-D3(BJ)": -0.27}, "products": {"r²SCAN+rVV10": -0.99, "r²SCAN": -0.68, "rev-vdW-DF2": -0.73, "PBE0-D3(BJ)": -1.05}}, "barrier_eV": {"r²SCAN+rVV10": 0.35, "r²SCAN": 0.35, "rev-vdW-DF2": 0.37, "PBE0-D3(BJ)": 0.34}, "r²SCAN+rVV10": {"zero-point_energies_to_add_eV": {"before the top": 0.06, "top": 0.03, "products": 0.16}, "top's_imaginary_wavenumber_with_the_rest_of_the_film_held_per_cm": 196, "bare_film": {"M's_neighbours_Å": "O 1.77, O 1.80, O 1.84, O 1.92, O 2.09", "X's_neighbours_Å": "Al 1.86, Al 1.87, Al 1.92", "angles_at_X_from_M_degrees": [124, 127], "distances_Å": {"M–X": 1.92}, "Bader_charges": {"M": 2.51, "X": -1.66}, "gap_at_Γ_eV": {"r²SCAN+rVV10": 4.63, "PBE0-D3(BJ)": 6.62}}, "before the top": {"distances_Å": {"M–X": 1.92, "M–Y": 3.58, "Y–H": 1.33, "X–H": 3.86}, "Bader_charges": {"M": 2.51, "X": -1.66, "Y": -0.44, "H": 0.41}, "Y's_neighbours_Å": "H 1.33", "gap_at_Γ_eV": {"r²SCAN+rVV10": 4.68, "PBE0-D3(BJ)": 6.66}}, "top": {"distances_Å": {"M–X": 2.14, "M–Y": 2.61, "Y–H": 1.36, "X–H": 1.58}, "Bader_charges": {"M": 2.51, "X": -1.61, "Y": -0.49, "H": 0.42}, "gap_at_Γ_eV": {"r²SCAN+rVV10": 4.77, "PBE0-D3(BJ)": 6.75}}, "products": {"distances_Å": {"M–X": 2.86, "M–Y": 2.23, "Y–H": 1.92, "X–H": 1.0}, "Bader_charges": {"M": 2.49, "X": -1.52, "Y": -0.77, "H": 0.63}, "Y's_neighbours_Å": "Al 2.23", "gap_at_Γ_eV": {"r²SCAN+rVV10": 4.78, "PBE0-D3(BJ)": 6.65}}, "atoms_about_M_at_the_top_Å": "Al(M) 0.00 0.00 0.00; O 0.86 -0.51 1.48; O -0.39 -1.76 -0.18; O -0.77 0.47 -1.63; O 1.60 0.27 -1.16; O(X) -1.83 0.52 0.97; H(H) -1.25 1.93 0.59; Al -0.28 -1.99 1.64; Cl(Y) -0.08 2.59 0.36; Si 0.69 0.69 -2.47; Al -3.50 0.27 0.24; Al -1.93 1.03 2.78; O -1.98 -2.23 1.96; O -4.01 -1.44 0.58; O 2.26 3.36 1.76; O -3.92 2.14 -0.19; O -2.33 2.70 2.78; O -3.19 -0.32 3.23", "rates": {"25 °C": {"log10_prefactor_per_s": 13.0, "log10_rate_once_there_per_s": 7.1, "log10_rate_at_1_bar_per_s": 7.1, "its_range_over_the_methods": [4.6, 7.2], "free_energy_of_reaction_eV": -0.39}, "400 °C": {"log10_prefactor_per_s": 12.8, "log10_rate_once_there_per_s": 10.2, "log10_rate_at_1_bar_per_s": 7.5, "its_range_over_the_methods": [5.1, 7.5], "free_energy_of_reaction_eV": 0.21}, "900 °C": {"log10_prefactor_per_s": 12.8, "log10_rate_once_there_per_s": 11.3, "log10_rate_at_1_bar_per_s": 6.8, "its_range_over_the_methods": [5.4, 6.8], "free_energy_of_reaction_eV": 0.99}}}}], "run_times": ["r²SCAN+rVV10 relaxation of the film alone, in VASP, 3 runs (112 atoms): 148 to 223 s each on 16 vCPUs (AMD EPYC).", "a search for the reaction's paths with the learned potential PET-MAD and D3(BJ), 3 runs (114 atoms): 5,499 to 9,240 s each on 8 vCPUs (Intel Xeon).", "r²SCAN+rVV10 search for the saddle and its two sides, in VASP, with the learned potential PET-MAD choosing the steps, 5 runs (114 atoms): 365 to 2,644 s each on 16 vCPUs (AMD EPYC, Intel Xeon).", "r²SCAN+rVV10 relaxation of the products, in VASP, with the learned potential PET-MAD choosing the steps, 5 runs (114 atoms): 141 to 278 s each on 16 vCPUs (AMD EPYC, Intel Xeon).", "single points in r²SCAN+rVV10, then rev-vdW-DF2, then r²SCAN, then PBE0-D3(BJ), in VASP, 15 runs (2 to 114 atoms): 176 to 1,699 s each on 16 vCPUs (AMD EPYC, Intel Xeon).", "r²SCAN+rVV10 vibrations of the reacting atoms, by finite differences, in VASP, 16 runs (112 to 114 atoms): 457 to 1,427 s each on 16 vCPUs (AMD EPYC, Intel Xeon).", "r²SCAN+rVV10 single points with no spin, opposed spins and as a triplet, in VASP, 8 runs (114 atoms): 428 to 1,538 s each on 16 vCPUs (AMD EPYC, Intel Xeon).", "r²SCAN+rVV10 relaxation of the film once the gas is taken out, in VASP, with the learned potential PET-MAD choosing the steps, 5 runs (112 atoms): 161 to 613 s each on 16 vCPUs (AMD EPYC, Intel Xeon).", "r²SCAN+rVV10 relaxation and vibrations of the free gas, in VASP (2 atoms): 303 s on 16 vCPUs (Intel Xeon)."]}